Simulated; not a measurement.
{"formula": "BaB4O7", "space_group": "Pnma", "property": "large polarons", "method": {"name": "r²SCAN, by Fröhlich's model and Feynman's solution of it, from the band masses, the Born charges and the vibrations at Γ", "program": "dft", "known_error": "In our tests on six simple semiconductors and halides, the electrons' coupling lay within 20% of the value that follows from measurements in five (listed by Devreese, arXiv:cond-mat/0004497) and was half of it in CuCl (whose measured phonon we took from memory), and holes, edges of d or f bands and compounds of Pb, Bi or Po weren't tested."}, "notes": ["Masses are in electron masses, at the polar phonons' energy from each band edge, and α is the Fröhlich coupling. The model leaves out short-range forces, which can trap a carrier whatever its α.", "Here k is in the reciprocal vectors of the cell that is given.", "The remaining notes are on the crystal's structure and ground state.", "The measured crystal that matches it was made under high pressure, and may be only metastable at normal pressure.", "The gap in r²SCAN is typically 20 to 30% too narrow, by our tests."], "structure": {"cell": {"a": 9.014, "b": 10.997, "c": 4.306}, "sites": [["Ba", "4c", 0.1473, 0.25, 0.2297], ["B", "8d", 0.0894, 0.6264, 0.2062], ["B", "8d", 0.1578, 0.0005, 0.7216], ["O", "4c", 0.3665, 0.25, 0.7861], ["O", "8d", 0.0634, 0.1045, 0.7041], ["O", "8d", 0.1089, 0.6059, 0.8748], ["O", "8d", 0.1957, 0.538, 0.3777]], "relaxed_in": "r²SCAN", "starting_structure": "a measured one from the Crystallography Open Database"}, "values": {"electron_frohlich_coupling": 3.96, "electron_polaron_binding_meV": 354, "electron_polaron_mass_m_e": 5.2, "hole_frohlich_coupling": 6.56, "hole_polaron_binding_meV": null, "hole_polaron_mass_m_e": null, "mean_longitudinal_polar_phonon_meV": 85}, "ground_state": {"method": "r²SCAN", "program": "dft", "energy_above_hull_meV_per_atom": 0, "magnetic_order": "none"}, "notes_on_the_results": {"notes": ["ε∞ is 3.15 and ε₀ is 9.03, and 1/ε∞ − 1/ε₀, as a mean over directions, is 0.207. The longitudinal polar modes that screen most lie between 21 and 163 meV. One mean stands for them only roughly.", "Electrons, at Γ: the conductivity mass is 1.9, and α uses ⟨√m⟩² = 1.9, over 2 bands. Summed over the polar modes, α is 3.96, and with a mean phonon of 84 meV the length √(ħ/2mω) is 4.8 Å. The polaron is bound by 354 meV, and its mass is 5.2. The bands' mixing, which is left out, would make the polaron heavier. By direction and band, the masses run from about 0.68 to 3.5 or more, so one mass stands for them only roughly. So heavy a carrier, with so short a length, may really be a small polaron, which this model doesn't describe.", "Holes, at the zone-boundary point k = (0, 0, 0.5): the conductivity mass is 4.1, and α uses ⟨√m⟩² = 5.3, over 2 bands. Summed over the polar modes, α is 6.56, and with a mean phonon of 84 meV the length √(ħ/2mω) is 2.9 Å. The polaron is bound by 632 meV, and its mass is 130. With the band's anisotropy, the coupling is taken to add to the polaron's mass as α = 8.01 would in a round band. The bands' mixing, which is left out, would make the polaron heavier. By direction and band, the masses run from about 2.0 to 17 or more, so one mass stands for them only roughly. The polaron's binding and mass count as no value, since so strongly coupled a carrier may well trap itself and hop, which a large polaron's model doesn't describe."]}, "run_times": {"this_property": ["r²SCAN DFPT Γ-point phonons, permittivity and Born charges with their ground state (48 atoms, 24 k-points, further k-points of its own for the field's response): 1.9 min on 16 vCPUs (AMD EPYC).", "r²SCAN single point with band energies, 2 runs (48 atoms, 24 k-points, bands at 56 k-points): 23 to 24 s each on 16 vCPUs (AMD EPYC).", "Together these used 43 vCPU-minutes."]}}